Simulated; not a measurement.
{"material": "Pm-3m SmRh(110) on Pm-3m SrTl(110)", "family": "joints between two conductors", "design": {"substrate": "SrTl", "film": "SmRh", "fit": 1}, "method": "One abrupt interface between two stoichiometric slabs in vacuum, at 0 K, with the film strained to the substrate. Indices are on the axes of each space group's standard setting. Each crystal was relaxed beforehand in r²SCAN+rVV10 in VASP. The learned potential PET-MAD ranked its faces and endings, and with D3 chose the arrangement, and but for magnetic metals and some other magnets set the film's thinning and inner displacements and each slab's far face, which DFT holds as they are. r²SCAN+rVV10 in our DFT code (PAW, 480 eV, dipole correction) relaxed up to 6 Å on each side of the interface, and the same atoms of each slab alone, for up to three pairs of endings. The values are those of the pair with the highest work of separation less the cost of its two cuts, which is the potential's less what the bare slabs gain in DFT.", "check_against_measurements": {"summary": "The works were compared with published values for 30 pairs. The 6 pairs of solid elements, whose values rest on estimated surface energies, were 0.27 J/m² off (root mean square), but the 24 of a metal on a carbide, nitride or boride, mostly measured as liquid drops and then raised by 28% (the median by which the solid metals' calculated surface energies exceed their liquids' measured surface tensions), were 1.3 J/m² too high on average, and their differences hardly beat predicting none (1.15 against 1.26 J/m²). The work functions of 41 faces, nearly all of elements, were 0.31 eV off, and 0.11 eV too low on average. Works between other compounds, and the distance, are unchecked. About a fifth of the library was added after this comparison: most of its magnets, ordered alloys and semimetals, every crystal of over 24 atoms, and those with Pr, Nd or a noble gas.", "properties": {"work of separation": {"bar": "missed, with an error in a change of 1.18 J/m², against a bar of 0.45 and 1.44 for predicting no change", "least_change_taken_as_resolved": "1.45 J/m²"}, "contact potential": {"bar": "missed, with an error in a change of 0.41 eV, against a bar of 0.30 and 0.82 for predicting no change", "least_change_taken_as_resolved": "0.45 eV"}}}, "warnings": ["The 4f electrons of Sm are held in the core, as for a trivalent atom, by pslibrary's PAW files with an added f projector that was set by agreement with VASP.", "Nothing tests how far the two crystals would react in time, or whether this interface could be grown. Other faces, endings or oxygen contents can give very different values."], "caution": "Some of these results are doubtful; see the notes after them.", "substrate": {"formula": "SrTl", "space_group": "Pm-3m", "lattice_lengths_A": [4.033, 4.033, 4.033], "face": "(110)", "cells_in_the_ending": 1, "outer_planes_before_relaxing": "SrTl, SrTl at 2.9 Å", "on_the_relaxed_bare_face": "each element's outermost atom lies at a depth of 0.0 Å for Sr and 0.1 Å for Tl", "bare_work_function_eV": 3.22}, "film": {"formula": "SmRh", "space_group": "Pm-3m", "lattice_lengths_A": [3.468, 3.468, 3.468], "face": "(110)", "cells_in_the_ending": 1, "outer_planes_before_relaxing": "SmRh, SmRh at 2.5 Å", "on_the_relaxed_bare_face": "each element's outermost atom lies at a depth of 0.0 Å for Sm and 0.4 Å for Rh", "note": "The lattice lengths are the unstrained crystal's, and the bare levels the strained film's.", "bare_work_function_eV": 3.42}, "fit": "4 cells of SmRh(110) on 3 of SrTl(110), with [001] along [1-11], in 69.0 Å² and 70 atoms; the film is strained by +0.7% and +0.7% in the plane and −0.6% along its normal", "values": {"work_of_separation_J_per_m2": 1.6, "shortest_distance_across_A": 2.9, "contact_potential_eV": 0.2}, "standard_errors": {}, "definitions": {"work_of_separation_J_per_m2": "The energy to part the interface into two relaxed slabs, with the film still strained.", "shortest_distance_across_A": "The shortest distance between an atom of the substrate and one of the film.", "contact_potential_eV": "The film's work function less the substrate's, on the bare faces that join."}, "search": ["the learned potential PET-MAD, with D3's dispersion, relaxed 32 placings, and has a work of separation of 1.71 J/m² for this one", "SrTl ends, before relaxing and in one cell of its face, in SrTl, SrTl at 2.9 Å", "SmRh ends, before relaxing and in one cell of its face, in SmRh, SmRh at 2.5 Å", "the potential has no spin, and was given Y in place of Sm"], "other_endings": [], "bonding": "shortest distance across 2.90 Å (Rh–Tl, the film's atom first); contacts within 1.17 times their covalent radii and 0.7 Å of both atoms' shortest: Rh–Tl 5.8 per nm² at 2.90–3.22 Å, Sm–Tl 8.7 per nm² at 3.20–3.40 Å, Rh–Sr 5.8 per nm² at 3.24–3.32 Å, Sm–Sr 8.7 per nm² at 3.43–3.74 Å", "structure": {"cell_A": [[4.033, 5.704, 0.0], [-8.066, 5.704, 0.0], [0.0, 0.0, 38.4]], "symbols": "Sr Tl Sr Tl Sr Tl Sr Tl Sr Tl Sr Tl Sr Tl Sr Tl Sr Tl Sr Tl Sr Tl Sr Tl Sr Tl Sr Tl Sr Tl Sm Rh Sm Rh Sm Rh Sm Rh Sm Rh Sm Rh Sm Rh Sm Rh Sm Rh Sm Rh Sm Rh Sm Rh Sm Rh Sm Rh Sm Rh Sm Rh Sm Rh Sm Rh Sm Rh Sm Rh", "substrate_atoms": 30, "positions_from_the_learned_potential_A": [[-4.03, 5.71, 7.4], [-2.02, 8.57, 7.61], [-4.04, 8.56, 10.4], [-2.01, 5.71, 10.22], [-4.03, 5.7, 13.2], [-2.02, 8.56, 13.2], [-4.02, 8.57, 16.13], [-2.07, 5.69, 15.93], [-4.04, 5.7, 18.95], [-2.02, 8.56, 19.33], [-0.0, 0.01, 7.4], [2.01, 2.87, 7.61], [-0.0, 2.85, 10.4], [-6.05, 5.71, 10.22], [0.0, 0.0, 13.2], [-6.05, 8.56, 13.2], [0.0, 2.85, 15.98], [-5.99, 5.7, 15.93], [0.03, 0.23, 18.68], [2.14, 3.04, 19.03], [-0.0, 5.71, 7.4], [-2.02, 2.87, 7.61], [-0.0, 8.56, 10.4], [2.02, 5.71, 10.22], [-0.0, 5.7, 13.2], [-2.02, 2.85, 13.2], [-0.02, 8.53, 16.14], [2.02, 5.7, 15.95], [-0.03, 5.46, 18.69], [-2.15, 2.65, 19.04], [-0.01, 7.13, 31.0], [-1.01, 1.42, 30.76], [2.01, 5.71, 28.62], [-3.03, 2.85, 28.7], [-0.01, 7.13, 26.29], [-1.01, 1.43, 26.29], [2.01, 5.71, 23.93], [-3.03, 2.88, 23.93], [0.05, 7.23, 21.63], [-0.97, 1.38, 21.62], [-4.04, 9.99, 31.0], [-5.04, 4.28, 30.76], [-2.02, 8.56, 28.62], [-7.06, 5.7, 28.7], [-4.04, 9.98, 26.29], [-5.05, 4.28, 26.29], [-2.02, 8.56, 23.95], [-7.09, 5.68, 23.95], [-4.11, 9.88, 21.63], [-5.09, 4.31, 21.68], [-2.02, 4.28, 31.0], [1.01, 4.28, 30.76], [-0.0, 2.86, 28.62], [-1.01, 5.7, 28.7], [-2.02, 4.28, 26.29], [1.0, 4.28, 26.29], [0.0, 2.86, 23.94], [-0.99, 5.73, 23.96], [-1.96, 4.35, 21.68], [0.95, 4.33, 21.63], [-6.06, 7.13, 31.0], [-3.02, 7.13, 30.76], [-4.04, 5.71, 28.62], [-5.05, 8.55, 28.7], [-6.06, 7.13, 26.29], [-3.03, 7.13, 26.29], [-4.04, 5.71, 23.97], [-5.04, 8.53, 23.94], [-6.12, 7.06, 21.68], [-3.0, 7.1, 21.68]], "relaxed_positions_A": [[-4.03, 5.71, 7.4], [-2.02, 8.57, 7.61], [-4.04, 8.56, 10.4], [-2.01, 5.71, 10.22], [-4.03, 5.7, 13.2], [-2.02, 8.56, 13.2], [-4.0, 8.58, 16.18], [-2.05, 5.68, 15.97], [-4.04, 5.7, 19.01], [-2.02, 8.55, 19.37], [-0.0, 0.01, 7.4], [2.01, 2.87, 7.61], [-0.0, 2.85, 10.4], [-6.05, 5.71, 10.22], [0.0, 0.0, 13.2], [-6.05, 8.56, 13.2], [-0.0, 2.85, 15.98], [-6.02, 5.72, 15.97], [0.03, 0.23, 18.72], [2.1, 3.03, 19.0], [-0.0, 5.71, 7.4], [-2.02, 2.87, 7.61], [-0.0, 8.56, 10.4], [2.02, 5.71, 10.22], [0.0, 5.7, 13.2], [-2.02, 2.85, 13.2], [-0.04, 8.53, 16.18], [2.02, 5.7, 16.02], [-0.03, 5.47, 18.72], [-2.1, 2.67, 19.0], [-0.01, 7.13, 31.21], [-1.01, 1.42, 30.97], [2.01, 5.71, 28.83], [-3.03, 2.85, 28.91], [-0.0, 7.13, 26.5], [-1.01, 1.43, 26.5], [2.01, 5.71, 24.05], [-3.03, 2.88, 24.04], [0.09, 7.26, 21.64], [-0.92, 1.36, 21.68], [-4.04, 9.99, 31.21], [-5.04, 4.28, 30.97], [-2.02, 8.56, 28.83], [-7.06, 5.7, 28.91], [-4.04, 9.98, 26.5], [-5.05, 4.28, 26.5], [-2.02, 8.56, 24.07], [-7.09, 5.68, 24.05], [-4.14, 9.86, 21.64], [-5.14, 4.3, 21.72], [-2.02, 4.28, 31.21], [1.01, 4.28, 30.97], [-0.0, 2.86, 28.83], [-1.01, 5.7, 28.91], [-2.02, 4.28, 26.5], [1.0, 4.28, 26.5], [-0.0, 2.85, 24.08], [-0.99, 5.73, 24.05], [-1.96, 4.35, 21.73], [0.91, 4.35, 21.68], [-6.05, 7.13, 31.21], [-3.02, 7.13, 30.97], [-4.03, 5.71, 28.83], [-5.05, 8.55, 28.91], [-6.05, 7.13, 26.5], [-3.03, 7.13, 26.5], [-4.04, 5.7, 24.1], [-5.05, 8.53, 24.04], [-6.12, 7.06, 21.72], [-2.94, 7.11, 21.72]], "largest_force_eV_per_A": 0.029}, "notes_on_the_results": {"known_limit": "Where our DFT code holds a lanthanide's 4f shell in the core, it uses pslibrary's PAW files with an added f projector. That projector was set by agreement with VASP, so a repeat in VASP isn't wholly independent. "}, "run_times": ["structure search with the learned potential PET-MAD and D3 (70 atoms): 86 s on 16 vCPUs (AMD EPYC).", "r²SCAN+rVV10 relaxation of a slab in our DFT code, 3 runs (30 to 70 atoms): 43 to 143 s each on 16 vCPUs (Intel Xeon).", "r²SCAN+rVV10 single point of a slab in our DFT code, 3 runs (30 to 70 atoms): 59 to 196 s each on 16 vCPUs (Intel Xeon)."]}